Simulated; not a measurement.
{"formula": "La3NpO7", "space_group": "P-1", "property": "electric field gradients and quadrupole couplings", "method": {"name": "r²SCAN+U (U = 1 eV on Np)", "program": "dft", "known_error": "In our tests on 74 crystals, none a known magnet or with a U, 83 quadrupole couplings lay typically 10% from the measured ones, but small ones can be far off, and in four salts with nearly degenerate d orbitals Fe's Mössbauer splittings were mostly 1.6 to 3 times too large."}, "notes": ["The gradients are for atoms at rest. Vzz is the tensor's principal value of largest size. A coupling is the size of eQVzz/h, for the isotope's tabulated quadrupole moment Q (Stone, IAEA, INDC(NDS)-0833, 2021). A site's number counts its element's sites in the structure's order.", "Spin–orbit coupling is left out, which can move the gradients at and beside Np. In our tests it moved some heavy elements' by next to nothing, and Bi's in Bi₂Se₃ by over half.", "The gradients are those of the magnetic state, whose order, uneven filling of the orbitals or slight distortion can give a site a gradient or an asymmetry that the structure's symmetry forbids. Where it makes a site's atoms differ, the largest is given. An NQR line leaves out the hyperfine field of that order, which would split it.", "The remaining notes are on the crystal's structure and ground state.", "The ground state's moments on neptunium are the spins alone, without the orbital moments that spin–orbit coupling brings. The real moments on neptunium, and their order, may be quite different, or they may vanish.", "With spin–orbit coupling a gap in r²SCAN+U is usually too narrow, so it needn't be nearer the real one than the gap without.", "r²SCAN+U can choose the wrong magnetic order, or give one to a crystal that really has none."], "caution": "Some of these results are doubtful; see the notes after them.", "structure": {"cell": {"a": 6.822, "b": 6.842, "c": 8.103, "alpha": 89.66, "beta": 73, "gamma": 81.48}, "sites": [["La", "2i", 0.0018, 0.538, 0.2511], ["La", "2i", 0.4668, 0.2691, 0.3776], ["La", "2i", 0.4941, 0.2529, 0.8854], ["Np", "1a", 0, 0, 0], ["Np", "1b", 0, 0, 0.5], ["O", "2i", 0.0629, 0.279, 0.0175], ["O", "2i", 0.0813, 0.2945, 0.4528], ["O", "2i", 0.095, 0.878, 0.2243], ["O", "2i", 0.3087, 0.9293, 0.4688], ["O", "2i", 0.3464, 0.9363, 0.8832], ["O", "2i", 0.3625, 0.448, 0.1511], ["O", "2i", 0.3621, 0.436, 0.6677]], "relaxed_in": "r²SCAN+U (U = 1 eV on Np)", "starting_structure": "a guess, made by putting other elements into another crystal's structure, and relaxing or resizing it with learned potentials"}, "values": {"sites": {"La1": {"Vzz_1e21_V_per_m2": -14.9, "asymmetry": 0.33, "Vzz_axis": "towards a neighbouring O", "isotope": "139La", "quadrupole_coupling_size_MHz": 74.2, "highest_NQR_line_MHz": 15.7}, "La2": {"Vzz_1e21_V_per_m2": -9.73, "asymmetry": 0.99, "isotope": "139La", "quadrupole_coupling_size_MHz": 48.5, "highest_NQR_line_MHz": 9.3}, "La3": {"Vzz_1e21_V_per_m2": -12.8, "asymmetry": 0.99, "isotope": "139La", "quadrupole_coupling_size_MHz": 63.8, "highest_NQR_line_MHz": 12.2}, "Np1": {"Vzz_1e21_V_per_m2": null}, "Np2": {"Vzz_1e21_V_per_m2": null}, "O1": {"Vzz_1e21_V_per_m2": 1.32, "asymmetry": 0.85, "isotope": "17O", "quadrupole_coupling_size_MHz": 0.818, "highest_NQR_line_MHz": 0.222}, "O2": {"Vzz_1e21_V_per_m2": 1.08, "asymmetry": 0.77, "isotope": "17O", "quadrupole_coupling_size_MHz": 0.666, "highest_NQR_line_MHz": 0.183}, "O3": {"Vzz_1e21_V_per_m2": 0.52, "asymmetry": 0.94, "isotope": "17O", "quadrupole_coupling_size_MHz": 0.321, "highest_NQR_line_MHz": 0.086}, "O4": {"Vzz_1e21_V_per_m2": 1.3, "asymmetry": 0.78, "isotope": "17O", "quadrupole_coupling_size_MHz": 0.803, "highest_NQR_line_MHz": 0.22}, "O5": {"Vzz_1e21_V_per_m2": 1.81, "asymmetry": 0.93, "isotope": "17O", "quadrupole_coupling_size_MHz": 1.12, "highest_NQR_line_MHz": 0.3}, "O6": {"Vzz_1e21_V_per_m2": -1.64, "asymmetry": 0.41, "isotope": "17O", "quadrupole_coupling_size_MHz": 1.02, "highest_NQR_line_MHz": 0.296}, "O7": {"Vzz_1e21_V_per_m2": -1.5, "asymmetry": 0.71, "isotope": "17O", "quadrupole_coupling_size_MHz": 0.927, "highest_NQR_line_MHz": 0.257}}}, "ground_state": {"method": "r²SCAN+U", "program": "dft", "energy_above_hull_meV_per_atom": 0, "magnetic_order": "ferromagnetic", "kind_of_order_is_decided_in_this_method": false}, "notes_on_the_results": {"notes": ["In 10²¹ V/m², Vzz comes out as +56.6 (asymmetry 0.36) at Np1 and +53.2 (asymmetry 0.34) at Np2. That isn't given as a value, since the f shell may be partly filled, and this calculation can't be relied on for which of its orbitals are filled.", "Where the asymmetry is near 1, Vzz's sign and axis say little.", "The remaining notes are on the crystal's structure and ground state.", "The magnetic order is undecided, since the lowest states are too close to rank with confidence.", "The gap depends on the order: in r²SCAN+U and on the same k-points, another state, with opposed spins and no net moment, has a gap that is 0.09 eV wider.", "The electrons with a U may settle in several states, and this is the lowest that a search found in this cell."]}, "run_times": {"this_property": ["r²SCAN+U single point with electric field gradients (22 atoms, 144 k-points, spin-polarised): 62 s on 16 vCPUs (AMD EPYC)."]}}